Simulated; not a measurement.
{"fragment": "CHC", "formula": "C2H", "covered_by": "Si*, 18 in the cell, or 15.4 a nm²", "face": "CoSi(100)", "about": "Part of a network of reactions for the thermal atomic layer deposition of CoSi on itself. The slab was cut from the crystal at rev-vdW-DF2's lattice (a = 4.419 Å), and is 7.5 Å thick, with its lowest 50% of atoms held and Co and Si outermost. In rev-vdW-DF2 it had the lowest surface energy, by only 1 to 3%, of 29 endings of 6 low-index faces that aren't polar, each in its smallest cell, at chemical potentials midway between those of the film's equilibria with its two neighbouring solids. In rev-vdW-DF2's tests of this slab with Cl, CO and an adatom, a finer k-mesh than the energies' moved an energy of adsorption by up to 0.008 eV (0.5%), a wider cell (where the site was the same) by 0.005 eV (0.3%), and more held layers by 0.01 eV (0.7%), where the percentages are of those energies' mean size. The clean slab has no moment in rev-vdW-DF2, but r²SCAN+rVV10 has a magnetic state that is 20 meV an atom lower, which isn't used.", "method": "Plane-wave PAW DFT in our DFT code. rev-vdW-DF2 made the structures and vibrations, from starts that learned potentials proposed, and r²SCAN+rVV10, optB88-vdW and RPBE are single points on those structures. optB88-vdW is close kin to rev-vdW-DF2, so their agreement shows little. RPBE has no dispersion, so it binds large fragments too weakly, to the slab and to each other. A star marks what is adsorbed. Energies are electronic, with no zero-point energy unless they say so. PET-MAD ran with D3 dispersion. The slab is Co48Si48, with its lowest 48 atoms held, in a cell of 1.17 nm² by 25 Å, with a dipole correction. Its k-mesh is 2×2 shifted for structures and 3×3 for energies, which are extrapolated from a Gaussian smearing of 0.2 eV. Each energy had a search for lower electronic states. rev-vdW-DF2's also tested for a magnet, and the other methods have spin only where it found one. In a bond or a structure the slab's atoms are marked (s) and the layer's (l), and z is from the slab's highest atom under the layer alone. Atoms count as bonded within 1.22 times the sum of their covalent radii plus 0.1 Å, and hollows of different stacking aren't told apart. Wavenumbers are with the slab held still, so by the reduced mass the stretch of a bond to one of its atoms is too low, by up to about half where that atom is much the lighter. The layer is held still too, so the stretch of a heavy atom's bond to one of its light atoms can be several times too low. The layer serves as the surface. Its atoms stay near their places in the lowest arrangement found in which all touch the slab, and none of the slab's moves by over about 1.8 Å. Each energy is taken against that layer alone. Whatever the equation names is added to the whole layer. Whether such a layer would form, or last at a process's temperature, isn't tested here.", "the_layer_alone_in_rev-vdW-DF2": {"copies_by_their_bonds": {"Si to 1 Co and 1 Si": 10, "Si to 1 Co and 2 Si": 2, "Si to 2 Co and 2 Si": 2, "Si to 2 Co and 3 Si": 2, "Si to 2 Co and 1 Si": 1, "Si to 1 Co": 1}, "contacts_of_bonding_length_between_copies": {"Si–Si": 27}}, "known_errors": ["Against 9 binding energies of H, O and small molecules on Ru, Rh and Ir, derived from measurements, the mean absolute error was 0.33 eV (29% of the mean size) in rev-vdW-DF2, 0.49 (43%) in r²SCAN+rVV10, 0.33 (29%) in optB88-vdW and 0.29 (25%) in RPBE. In rev-vdW-DF2, all of them were too strong. RPBE's error is mostly that of NH₃ and two alkanes, which it binds too weakly or not at all. In rev-vdW-DF2, 7 differences between them of over 0.2 eV (0.61 on average) were 25% off, and 100% had the right sign. So rev-vdW-DF2 missed our pass mark (0.2 eV and 25%, with differences under 50% off and 85% right in sign). Trends between faces are barely tested. No measured case had a halogen, a precursor or a large ligand, or was on Mo or a compound.", "That check is of clean faces. Among spectators only two values were checked, water's binding among O on Ru and CO's barrier to burning among O on Rh (with 0.44 of a layer, against the measured 0.5), and the mean absolute error was 0.18 eV (20% of the mean size) in rev-vdW-DF2, 0.33 (37%) in r²SCAN+rVV10, 0.18 (21%) in optB88-vdW and 0.27 (30%) in RPBE. These are too few for a pass.", "A lower arrangement may exist. A fragment that is no step's reactant has seldom had such a start.", "Of 161 random states and tops on covered faces, a search twice as long from another seed found one lower by over 0.1 eV for 29 (18%), by 1.12 eV at most, and only a higher one for 25. It found one for 1 of the 2 that had none.", "In 14 random cases with no spin in the narrower cells, VASP's r²SCAN+rVV10 gave the saddles' heights over their two ends within 0.008 eV of this program's on average (1.0% of their mean size), and 0.04 eV at worst."], "search": "The learned potential PET-MAD relaxed 40 starts, and then 16 changes to the lowest. Another learned potential relaxed the lowest again, with more starts. DFT relaxed 3 of the proposed structures.", "reaction": "2 CH4(g) → CHC* + 3.5 H2(g)", "its_energy_eV": {"covered": {"rev-vdW-DF2": 2.6, "r²SCAN+rVV10": 2.96, "optB88-vdW": 2.57, "RPBE": 3.37, "range": "0.80 eV, 28% of their mean size (0.39 eV without RPBE)", "signs": "agree"}, "clean": {"rev-vdW-DF2": 3.26, "r²SCAN+rVV10": 3.51, "optB88-vdW": 3.22, "RPBE": 3.77}}, "rise_from_the_clean_face_eV": {"rev-vdW-DF2": -0.67, "r²SCAN+rVV10": -0.55, "optB88-vdW": -0.65, "RPBE": -0.4, "range": "0.27 eV, 48% of their mean size (0.12 eV without RPBE)", "signs": "agree"}, "in_rev-vdW-DF2": {"bonded": "C to 1 Co and 2 Si; C to 2 Si", "bonded_on_the_clean_face": "C to 1 Co and 1 Si; C to 1 Co", "bonds_to_the_slab_Å": {"C1–Si(l)": [1.82, 1.84], "C1–Co(s)": [2.29], "C2–Si(l)": [1.92, 1.92]}, "own_bonds_Å": {"C1–C2": 1.52, "C2–H3": 1.1}, "bader_charge_e": -2.78, "bader_charges_e": {"C1": -1.57, "C2": -1.26, "H3": 0.05}, "work_function_eV": {"the_layer_alone": 4.58, "with_it": 4.63}, "wavenumbers_cm-1": "343 437 517 607 802 837 975 1099 2959", "structure_Å": "C1 0.00 0.00 2.23; C2 1.31 -0.71 2.49; H3 1.71 -0.54 3.51; Co(s) -0.49 0.32 0.02; Si(l) 0.19 1.78 1.87; Si(l) -1.46 -1.01 1.75; Si(l) 1.32 -2.55 1.92; Si(l) 2.66 -0.44 1.15"}, "doubts": ["Some of these results are doubtful; see the notes after them."], "notes_on_the_results": {"doubts": ["CHC* moves distant atoms of the slab or the layer by up to 0.5 Å, so its energy may include a change of the face itself."]}, "run_times": ["a search for a fragment's layers with the learned potential PET-MAD (120 atoms): 4,148 s on 16 vCPUs (AMD EPYC).", "anneals by molecular dynamics, and relaxations with a learned potential, and not DFT (114 atoms): 152 s on one shared H100.", "relaxations with a learned potential, and not DFT, 2 runs (114 to 117 atoms): 2 to 14 s each on one shared H100.", "rev-vdW-DF2 relaxation of a slab in our DFT code, 8 runs (114 to 117 atoms): 94 to 570 s each on 16 vCPUs (AMD EPYC, Intel Xeon).", "rev-vdW-DF2 single point on a slab in our DFT code, with a search for lower electronic states, 5 runs (114 to 117 atoms): 40 to 974 s each on 16 vCPUs (AMD EPYC, Intel Xeon).", "a search for a fragment's poses with the learned potential PET-MAD (117 atoms): 351 s on 16 vCPUs (Intel Xeon).", "r²SCAN+rVV10 single point on a slab in our DFT code, with a search for lower electronic states, 2 runs (114 to 117 atoms): 149 to 251 s each on 16 vCPUs (AMD EPYC, Intel Xeon).", "optB88-vdW single point on a slab in our DFT code, with a search for lower electronic states, 2 runs (114 to 117 atoms): 64 to 145 s each on 16 vCPUs (AMD EPYC, Intel Xeon).", "RPBE single point on a slab in our DFT code, with a search for lower electronic states, 2 runs (114 to 117 atoms): 116 to 122 s each on 16 vCPUs (Intel Xeon).", "rev-vdW-DF2 force constants of an adsorbate by finite differences in our DFT code (117 atoms): 490 s on 16 vCPUs (Intel Xeon)."]}